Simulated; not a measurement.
{"material": "amorphous SiO₂/largely crystalline HfO₂ with an oxide layer of 50% Ga and 50% Ta", "family": "dipole layers between amorphous silica and largely crystalline hafnia", "design": {"dopant": "Ta", "codopant": "Ga", "share": 50}, "added_cations_1e14_per_cm2": {"Ga": 3.63, "Ta": 3.63}, "method": "Learned potentials made this structure. NEP89 quenched the two films, and PET-MAD relaxed them, and then, with every mass set to 25 u, melted the middle of the stack at 5000 K, held it at 3200 K for 4.5 ps, cooled it to 1400 K in 9 ps and then to 100 K, and relaxed it. r²SCAN at 500 eV (PAW, Γ point, dipole correction) then relaxed it for up to 12 steps, towards 0.12 eV/Å. Atoms tagged 0 stayed where the potentials put them, and those tagged 2 moved as one body. The undoped stacks' and crystalline oxides' values were calculated beforehand in the DFT code, with the same PAW files. A threshold shift is the vacuum step of a blank, which is the same stack with a layer of HfO₂, less this stack's.", "check_against_measurements": "This method missed its check: for six elements, differences between mean shifts were 0.32 V off, where 0.25 was allowed and predicting no change gives 0.44. That supports a large change's direction, and not its size. The other quantities are unchecked. No measured shift was compared for Ga.", "limits": "There is no silicon channel, gate metal or fixed charge, and the layer was put at the interface by hand. The potentials have no explicit long-range electrostatics. PET-MAD's energies favour large dipoles more than r²SCAN's do, so it probably exaggerates differences between layers. The slab's free faces can set its gap. The melt's height is fixed by an assumed volume for each oxide, which the added thickness mostly repeats.", "note": "This is one small glass. Its step scatters from glass to glass by 0.6 to 1.2 V, depending on the layer, so only the mean of many is a prediction. A state's shares are as the DFT code divides it among the atoms, and another division would give other shares.", "zero_of_the_shifts": "The blank only adds HfO₂ to HfO₂, which should shift nothing, yet its vacuum step lies 0.26 ± 0.05 V from that of the stack with no layer, for an unknown cause. So the zero of these shifts is unsure by about that much, and those from the blank were mostly more negative than the measured ones.", "threshold_shift_of_all_cells_V": {"mean": 0.022, "standard_error": 0.058, "cells": 127, "mean_from_the_stack_with_no_layer": 0.29}, "r2SCAN": {"vacuum_step_hafnia_less_silica_eV": -0.223, "slab_gap_eV": 3.772, "highest_filled_state_shares": {"Si": 0.01, "O": 0.95, "Hf": 0.02, "Ga": 0.01, "Ta": 0.0}, "lowest_empty_state_shares": {"Si": 0.02, "O": 0.36, "Hf": 0.09, "Ga": 0.01, "Ta": 0.53}, "threshold_shift_V": -0.173, "largest_force_left_eV_per_angstrom": 0.113, "dopants": {"Ga": {"effective_coordination_number": 4.04, "oxygen_bond_angstrom": 1.841, "share_of_its_oxygens_on_Si": 0.41, "share_of_its_oxygens_on_Hf": 0.53}, "Ta": {"effective_coordination_number": 5.12, "oxygen_bond_angstrom": 1.951, "share_of_its_oxygens_on_Si": 0.35, "share_of_its_oxygens_on_Hf": 0.6}}, "Si_O_Si_bridges": 40, "oxygens_on_one_Si": 16, "O_O_bonds": 0}, "structure_from_the_learned_potentials": {"cell_angstrom": [10.5, 10.5, 30.0], "elements": "Si O O Si Si Si Si O O Si Si O Si O O O O O O Si O O Si O O O O Si O Si O Si O O O O O O Si O O O Si O Si O Si Si O Si O Si Si O O Si O O O O O O O Si O Si O O O O O O O O O O Hf O O O O O O Hf Hf O Hf Hf Hf Hf O Hf O O Hf Hf Hf O O O O O O Hf Hf O O O O O O O Hf O O Hf O O O O O Hf O Hf O O O O O O O Hf O Hf O Hf Hf O O O Hf O Hf Hf O O Ga O O Ga O Ta O O Ga O O O O Ga O Ta O O Ta O O Ta", "tags": "111001111100101010001101100110101000101010111000011100101001101101110101111211211211111112111211211121221121112122111221211122121221121121112211111111111111111111111111", "positions_angstrom": [[1.009, 2.252, 12.655], [4.753, 5.404, 10.003], [7.429, 2.017, 12.293], [3.596, 3.694, 6.583], [5.059, 10.08, 8.403], [8.094, 9.067, 13.393], [1.557, 8.569, 12.233], [0.418, 9.652, 11.925], [6.535, 5.247, 14.288], [4.406, 9.329, 11.282], [6.963, 6.134, 8.17], [6.933, 4.547, 8.461], [9.681, 9.63, 10.866], [4.485, 0.013, 5.192], [3.727, 7.297, 21.386], [4.47, 0.942, 7.706], [7.061, 7.838, 13.497], [0.477, 1.61, 7.85], [4.698, 9.013, 7.255], [1.615, 8.083, 7.042], [9.413, 8.636, 14.231], [10.358, 5.91, 9.297], [4.222, 6.594, 6.536], [9.415, 6.434, 11.779], [8.364, 3.87, 10.496], [10.227, 4.294, 7.192], [6.672, 10.283, 8.569], [5.676, 6.549, 10.597], [9.389, 4.497, 16.925], [5.058, 1.201, 6.189], [6.433, 5.933, 11.937], [3.952, 9.093, 5.791], [9.885, 0.204, 9.683], [4.401, 7.62, 5.255], [2.312, 8.982, 5.832], [0.42, 6.954, 6.969], [5.392, 10.171, 12.169], [8.428, 6.353, 7.468], [4.563, 3.823, 9.644], [5.656, 6.439, 7.278], [9.717, 8.268, 10.0], [4.059, 3.789, 8.13], [1.83, 3.181, 10.59], [3.432, 3.308, 10.64], [7.346, 3.306, 9.406], [4.502, 2.638, 5.739], [7.608, 0.792, 7.67], [0.862, 3.185, 7.667], [8.03, 2.126, 8.542], [8.573, 2.587, 13.244], [3.751, 6.631, 16.565], [10.347, 6.897, 10.568], [9.959, 5.845, 7.708], [2.048, 3.235, 6.567], [8.38, 9.581, 11.866], [10.395, 0.1, 8.104], [6.848, 6.962, 9.561], [1.39, 3.783, 9.094], [3.802, 5.15, 5.934], [4.272, 9.871, 9.772], [1.543, 1.648, 11.184], [8.996, 0.065, 7.241], [3.573, 1.67, 16.134], [2.93, 5.285, 15.97], [0.916, 9.347, 7.842], [6.086, 6.556, 13.513], [5.862, 2.898, 9.964], [4.877, 7.795, 11.124], [6.688, 1.162, 6.354], [1.189, 3.81, 11.998], [2.917, 7.122, 7.45], [8.254, 10.121, 17.616], [3.26, 0.681, 18.365], [1.533, 3.518, 20.033], [1.258, 0.737, 20.692], [6.703, 0.225, 24.808], [3.407, 8.04, 15.06], [5.414, 9.558, 18.389], [8.633, 6.001, 23.168], [5.202, 6.803, 18.891], [3.843, 4.287, 15.122], [9.897, 3.961, 22.426], [3.826, 2.308, 20.611], [7.319, 9.819, 19.378], [8.231, 0.744, 15.957], [9.769, 5.439, 19.883], [0.118, 4.094, 18.435], [3.042, 6.31, 18.555], [0.13, 2.316, 21.425], [5.231, 5.801, 23.677], [9.099, 7.558, 21.057], [5.616, 2.044, 21.674], [6.479, 8.498, 20.821], [3.543, 9.392, 23.636], [4.601, 8.538, 20.111], [10.245, 5.893, 21.878], [7.57, 7.579, 22.461], [3.54, 10.034, 20.819], [1.235, 2.543, 17.486], [3.011, 8.312, 18.731], [6.615, 4.802, 24.651], [7.425, 10.362, 14.177], [0.335, 7.502, 22.931], [5.463, 9.844, 23.617], [3.06, 2.697, 18.698], [0.67, 8.469, 20.061], [7.377, 2.668, 22.718], [6.317, 6.01, 21.955], [6.34, 3.473, 20.42], [1.303, 7.277, 11.266], [1.955, 2.464, 22.552], [7.48, 6.329, 16.273], [2.707, 0.536, 22.38], [6.029, 7.872, 23.788], [7.983, 7.803, 18.678], [9.917, 7.306, 18.982], [4.863, 3.067, 17.92], [6.348, 0.257, 22.0], [4.589, 4.088, 22.654], [6.64, 3.715, 16.386], [3.476, 6.533, 24.179], [2.851, 4.002, 21.665], [9.704, 2.576, 19.636], [1.434, 1.065, 16.001], [8.512, 9.258, 23.079], [9.856, 0.793, 22.523], [1.08, 6.096, 18.482], [8.868, 2.388, 24.757], [9.567, 5.943, 14.737], [1.804, 5.627, 22.145], [4.423, 1.279, 23.204], [6.835, 2.922, 18.45], [4.568, 7.031, 13.8], [8.145, 0.917, 23.638], [6.002, 1.075, 16.464], [10.143, 9.317, 21.809], [8.269, 4.044, 23.852], [9.119, 10.285, 20.136], [5.322, 2.133, 14.051], [7.027, 5.012, 18.786], [2.426, 7.66, 22.935], [1.422, 9.591, 22.684], [5.661, 5.272, 20.282], [1.868, 9.951, 19.291], [1.787, 6.183, 15.251], [3.703, 4.873, 19.878], [8.249, 5.109, 11.772], [2.664, 4.561, 17.399], [8.464, 2.078, 17.539], [6.242, 0.928, 13.04], [1.66, 1.872, 14.088], [8.119, 4.754, 15.431], [10.114, 0.558, 15.544], [10.341, 7.746, 16.873], [9.552, 0.92, 18.618], [8.638, 4.216, 13.299], [9.937, 1.901, 12.783], [2.99, 9.251, 12.042], [8.271, 2.536, 14.865], [6.855, 6.625, 17.9], [4.987, 9.076, 15.692], [0.065, 7.387, 15.107], [6.608, 1.209, 19.539], [2.633, 9.793, 16.044], [4.515, 10.436, 16.901], [0.576, 0.108, 17.963], [1.585, 8.217, 13.862], [5.019, 2.863, 15.679]]}, "structure_after_r2SCAN": {"cell_angstrom": [10.5, 10.5, 30.0], "elements": "Si O O Si Si Si Si O O Si Si O Si O O O O O O Si O O Si O O O O Si O Si O Si O O O O O O Si O O O Si O Si O Si Si O Si O Si Si O O Si O O O O O O O Si O Si O O O O O O O O O O Hf O O O O O O Hf Hf O Hf Hf Hf Hf O Hf O O Hf Hf Hf O O O O O O Hf Hf O O O O O O O Hf O O Hf O O O O O Hf O Hf O O O O O O O Hf O Hf O Hf Hf O O O Hf O Hf Hf O O Ga O O Ga O Ta O O Ga O O O O Ga O Ta O O Ta O O Ta", "tags": "111001111100101010001101100110101000101010111000011100101001101101110101111211211211111112111211211121221121112122111221211122121221121121112211111111111111111111111111", "positions_angstrom": [[0.993, 2.206, 12.614], [4.748, 5.404, 9.963], [7.422, 1.932, 12.215], [3.596, 3.694, 6.583], [5.059, 10.08, 8.403], [8.076, 8.958, 13.349], [1.54, 8.527, 12.197], [0.399, 9.61, 11.893], [6.487, 5.112, 14.191], [4.379, 9.287, 11.253], [6.963, 6.134, 8.17], [6.933, 4.547, 8.461], [9.66, 9.587, 10.837], [4.485, 0.013, 5.192], [3.604, 7.078, 21.276], [4.47, 0.942, 7.706], [7.038, 7.738, 13.467], [0.477, 1.61, 7.85], [4.698, 9.013, 7.255], [1.615, 8.083, 7.042], [9.392, 8.536, 14.188], [10.346, 5.874, 9.292], [4.222, 6.594, 6.536], [9.41, 6.421, 11.77], [8.373, 3.859, 10.48], [10.227, 4.294, 7.192], [6.672, 10.283, 8.569], [5.671, 6.535, 10.569], [9.282, 4.379, 16.862], [5.058, 1.201, 6.189], [6.436, 5.89, 11.881], [3.952, 9.093, 5.791], [9.868, 0.182, 9.675], [4.401, 7.62, 5.255], [2.312, 8.982, 5.832], [0.42, 6.954, 6.969], [5.39, 10.096, 12.129], [8.428, 6.353, 7.468], [4.557, 3.822, 9.642], [5.656, 6.439, 7.278], [9.71, 8.233, 9.96], [4.059, 3.789, 8.13], [1.83, 3.174, 10.583], [3.427, 3.327, 10.649], [7.342, 3.302, 9.403], [4.502, 2.638, 5.739], [7.608, 0.792, 7.67], [0.862, 3.185, 7.667], [8.03, 2.126, 8.542], [8.556, 2.51, 13.171], [3.676, 6.554, 16.456], [10.339, 6.87, 10.549], [9.959, 5.845, 7.708], [2.048, 3.235, 6.567], [8.357, 9.491, 11.828], [10.395, 0.1, 8.104], [6.847, 6.973, 9.55], [1.39, 3.783, 9.094], [3.802, 5.15, 5.934], [4.246, 9.849, 9.751], [1.555, 1.628, 11.141], [8.996, 0.065, 7.241], [3.528, 1.564, 16.058], [2.924, 5.183, 15.823], [0.916, 9.347, 7.842], [6.06, 6.457, 13.467], [5.857, 2.899, 9.958], [4.833, 7.753, 11.088], [6.688, 1.162, 6.354], [1.161, 3.776, 11.984], [2.917, 7.122, 7.45], [8.188, 9.968, 17.516], [3.158, 0.541, 18.263], [1.414, 3.289, 19.946], [1.138, 0.497, 20.61], [6.594, -0.01, 24.716], [3.38, 7.959, 14.974], [5.308, 9.386, 18.306], [8.523, 5.766, 23.076], [5.1, 6.578, 18.803], [3.86, 4.215, 14.967], [9.788, 3.726, 22.334], [3.724, 2.102, 20.521], [7.226, 9.589, 19.264], [8.222, 0.618, 15.871], [9.671, 5.218, 19.816], [-0.055, 3.841, 18.392], [2.929, 6.106, 18.463], [0.025, 2.078, 21.366], [5.121, 5.567, 23.585], [9.0, 7.319, 20.965], [5.512, 1.821, 21.585], [6.382, 8.268, 20.712], [3.434, 9.158, 23.544], [4.496, 8.322, 20.021], [10.138, 5.658, 21.802], [7.46, 7.345, 22.369], [3.436, 9.83, 20.705], [1.177, 2.456, 17.388], [2.91, 8.109, 18.64], [6.506, 4.568, 24.559], [7.4, 10.258, 14.117], [0.226, 7.267, 22.839], [5.354, 9.609, 23.525], [2.99, 2.566, 18.602], [0.576, 8.266, 19.937], [7.267, 2.433, 22.626], [6.191, 5.787, 21.852], [6.251, 3.254, 20.337], [1.302, 7.248, 11.216], [1.845, 2.23, 22.46], [7.362, 6.187, 16.187], [2.598, 0.301, 22.288], [5.919, 7.637, 23.696], [7.922, 7.606, 18.558], [9.84, 7.075, 18.894], [4.827, 2.876, 17.858], [6.239, 0.022, 21.908], [4.479, 3.853, 22.562], [6.599, 3.576, 16.327], [3.367, 6.298, 24.087], [2.738, 3.771, 21.579], [9.554, 2.349, 19.6], [1.39, 0.945, 15.942], [8.402, 9.024, 22.987], [9.746, 0.558, 22.431], [0.981, 5.806, 18.378], [8.758, 2.154, 24.665], [9.494, 5.855, 14.696], [1.694, 5.392, 22.053], [4.314, 1.044, 23.112], [6.79, 2.718, 18.375], [4.543, 6.935, 13.728], [8.036, 0.682, 23.546], [5.969, 0.964, 16.426], [10.039, 9.084, 21.713], [8.16, 3.809, 23.76], [9.022, 10.04, 20.042], [5.326, 2.015, 14.014], [6.956, 4.816, 18.727], [2.317, 7.425, 22.843], [1.312, 9.356, 22.592], [5.548, 5.034, 20.188], [1.788, 9.767, 19.179], [1.732, 6.024, 15.119], [3.581, 4.646, 19.776], [8.25, 5.088, 11.758], [2.756, 4.419, 17.249], [8.467, 1.938, 17.447], [6.252, 0.845, 12.987], [1.626, 1.808, 14.045], [8.061, 4.626, 15.358], [10.092, 0.436, 15.422], [10.34, 7.591, 16.82], [9.448, 0.699, 18.554], [8.625, 4.136, 13.251], [9.923, 1.84, 12.705], [2.971, 9.222, 12.026], [8.238, 2.423, 14.786], [6.763, 6.416, 17.829], [4.942, 9.023, 15.565], [0.045, 7.26, 15.043], [6.586, 0.996, 19.441], [2.579, 9.676, 15.98], [4.471, 10.339, 16.826], [0.512, -0.0, 17.871], [1.557, 8.131, 13.801], [4.971, 2.774, 15.617]]}, "run_times": ["melt and quench of 2 cells with the learned potential PET-MAD, 64 runs (168 atoms): 1,980 to 5,431 s each on 4 vCPUs (AMD EPYC, Intel Xeon).", "r²SCAN relaxation, 128 runs (168 atoms): 87 to 1,129 s each on 16 vCPUs (AMD EPYC, Intel Xeon).", "HSE06 single point, 4 runs (168 atoms): 411 to 964 s each on 16 vCPUs (AMD EPYC, Intel Xeon)."]}